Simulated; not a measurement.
{"formula": "Pt2Ag4Au3", "space_group": "C2/m", "property": "Mössbauer parameters", "of": {"nucleus": "197Au"}, "method": {"name": "r²SCAN", "program": "dft", "known_error": "Those of linear gold(I) were 11 to 38% too small, and those of square-planar gold(III) up to 1.9 mm/s off, most of all where the measured one is near zero."}, "notes": ["Spin–orbit coupling is left out, which can move the gradients at and beside Pt and Au. In our tests it moved some heavy elements' by next to nothing, and Bi's in Bi₂Se₃ by over half."], "values": {"sites": {"Au1": {"isomer_shift_mm_per_s": null, "quadrupole_splitting_mm_per_s": 1.04, "Vzz_1e21_V_per_m2": 9.78, "asymmetry": 0.08, "Vzz_axis": "at 39° to its shortest bond (to Ag)"}, "Au2": {"isomer_shift_mm_per_s": null, "quadrupole_splitting_mm_per_s": -0.58, "Vzz_1e21_V_per_m2": -5.36, "asymmetry": 0.34, "Vzz_axis": "at 16° to its shortest bond (to Pt)"}}}, "structure": {"cell": {"a": 12.15, "b": 4.073, "c": 6.444, "beta": 108.71}, "sites": [["Pt", "4i", 0.33, 0, -0.0004], ["Ag", "4i", 0.2224, 0, 0.3313], ["Ag", "4i", 0.4452, 0, 0.6711], ["Au", "2a", 0, 0, 0], ["Au", "4i", 0.112, 0, 0.6687]], "relaxed_in": "r²SCAN", "starting_structure": "a calculated one from the Alexandria database"}, "ground_state": {"method": "r²SCAN", "program": "dft", "energy_above_hull_meV_per_atom": 31, "magnetic_order": "none"}, "notes_on_the_results": {"notes": ["The parameters are for atoms at rest. Velocities are for the γ ray of 77.3 keV. The splitting has the sign of eQVzz, for the ground level's tabulated quadrupole moment Q of +547 mb (Stone, IAEA, INDC(NDS)-0833, 2021). A site's number counts its element's sites in the structure's order.", "At Au1 the isomer shift comes out as +0.39 mm/s.", "At Au2 the isomer shift comes out as +0.48 mm/s.", "By Löwdin's projections in the DFT code, Au1's d orbitals hold 9.75 electrons, and dxy + dx²−y² − (dxz + dyz)/2 − dz² is −0.03, with z along the axis of Vzz; Au2's d orbitals hold 9.77 electrons, and dxy + dx²−y² − (dxz + dyz)/2 − dz² is +0.02, with z along the axis of Vzz. These counts move charge from anions to cations, so they compare only between sites with like neighbours, and to about 0.03 electron. A positive imbalance makes Vzz more positive, but uneven p orbitals, which aren't counted, often outweigh it.", "The isomer shift is against a source in Pt, from the density at the nucleus by a straight line that is fitted to the measured shifts of 12 sites. It misses those by nearly a fifth of their range, so the shift isn't given as a value."]}, "run_times": {"this_property": ["r²SCAN single point with electric field gradients (9 atoms, 2,640 k-points): 85 s on 16 vCPUs (Intel Xeon).", "r²SCAN single point with electric field gradients on a coarser k-mesh as a check (9 atoms, 1,375 k-points): 31 s on 16 vCPUs (Intel Xeon).", "r²SCAN single point (9 atoms, 640 k-points): 11 s on 16 vCPUs (AMD EPYC).", "Together these used 34 vCPU-minutes."]}}